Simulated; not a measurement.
{"formula": "EuTe", "space_group": "Fm-3m", "property": "the electronic and static permittivities, Born charges and optical vibrations at Γ", "method": {"name": "the dielectric response, starting from the crystal as relaxed in HSE06+D3", "program": "our DFT code", "run_in": "HSE06+D3", "as_run": ["Our DFT code calculated the response to a field and the vibrations at Γ by perturbation theory in HSE06+D3, for the relaxed crystal, in its magnetic order."], "by_quantity": ["birefringence: HSE06+D3, of the electrons alone, at long wavelengths; in size", "refractive index: HSE06+D3, of the electrons alone, at long wavelengths"], "in_general": "Perturbation theory gives the electronic permittivity and, except in most magnets, the Born charges. Where it can't take the ground state's functional, another stands in. Harmonic vibrations give the ions' part. Against measurements, r²SCAN's electronic permittivity was typically 5% off (HSE06's 2%), at worst 31% high or 66% low, and the top frequency 3%. Across 120 crystals, r²SCAN's static permittivity was typically 4% off below 20, and 21% above. Our DFT code gives the electrons' response and force constants. A repeat uses VASP. Our own scripts take slopes where runs give only forces or Berry phases, impose symmetry and sum rules, find the modes, and apply Gonze and Lee's formulas.", "caveats": ["In our test on EuS, HSE06's electronic permittivity was about two fifths above the measured one."]}, "notes": ["In our test on EuS, HSE06's electronic permittivity was about two fifths above the measured one."], "structure": {"cell": {"a": 6.476}, "sites": [["Eu", "4a", 0, 0, 0], ["Te", "4b", 0.5, 0.5, 0.5]], "relaxed_in": "HSE06+D3", "starting_structure": "a measured one from the Crystallography Open Database"}, "values": {"electronic_permittivity": 7.13, "static_permittivity": 11.7, "refractive_index": 2.671, "birefringence": 0, "lowest_optical_vibration_at_Γ_in_cm⁻¹": 117, "highest_vibration_at_Γ_without_the_longitudinal_shift_in_cm⁻¹": 117, "highest_vibration_at_Γ_with_the_longitudinal_shift_in_cm⁻¹": 150}, "notes_on_the_results": {"notes": ["Our DFT code calculated the response to a field and the vibrations at Γ by perturbation theory in HSE06+D3, for the relaxed crystal, in its magnetic order.", "Electronic permittivity ε∞, with the ions held: 7.13. Well below the gap and above the vibrations, the mean gives a refractive index of 2.671.", "Born charges in e, as means over directions: Eu +2.45, Te −2.45.", "Static permittivity, with the ions free and the cell held: 11.7. The ions' part comes from the vibration at 117 cm⁻¹, whose kinetic energy is 54% Te and 46% Eu.", "Optical vibrations at Γ, without the longitudinal shift, in cm⁻¹: 117* (×3). Those marked * are infrared-active. With the field that a long polar wave brings, the highest frequency in any direction is 150 cm⁻¹."]}, "run_times": {"this_calculation": ["Our DFT code, HSE06+D3 DFPT Γ-point phonons with their ground state (2 atoms, 8×8×8 k-mesh, spin-polarised): 1.8 min on 32 vCPUs (AMD EPYC).", "Our DFT code, HSE06 single point (2 atoms, 5×5×5 k-mesh, spin-polarised): 22 s on 16 vCPUs (Intel Xeon).", "Our DFT code, HSE06 DFPT permittivity and Born charges with their ground state (2 atoms, 5×5×5 k-mesh, 6×6×6 k-mesh for the field's response in a reduced basis, 3×3×3 k-mesh for the exact exchange in that response, spin-polarised): 75 s on 16 vCPUs (Intel Xeon).", "Together these used 83 vCPU-minutes."]}}